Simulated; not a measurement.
{"formula": "ZnAl2SeS3", "space_group": "P1", "property": "relaxed structure and formation energy", "method": {"name": "r²SCAN", "program": "dft", "known_error": "On compounds other than oxides and halides in our tests, it missed measured formation enthalpies by 0.06 eV per atom and volumes by 1.6% on average. Its competing phases and elements may have used one too. Put on one zero, their energies agreed within 0.13 meV per atom in nine of ten, but about one magnetic run in fifty ended in another state."}, "notes": ["A learned potential took the relaxation's first steps, and DFT finished it. No distortion of lower symmetry was looked for, except any that an order of spins or orbitals brings, so the crystal may be unstable against one.", "The hull is built from a list of measured and predicted phases of these elements, in the same method. Most of those were relaxed by a learned potential and then loosely by DFT, which in a few left the potential's cell as it was.", "A label such as Al1 counts that element's sites, in the structure's order.", "The formation energy is relative to hcp Zn, fcc Al, trigonal Se and orthorhombic S₈.", "Our list of phases has no other structure of this formula, so none was compared.", "The gap in r²SCAN is typically 20 to 30% too narrow, by our tests."], "structure": {"cell": {"a": 5.372, "b": 5.39, "c": 6.426, "alpha": 113.88, "beta": 114.01, "gamma": 90.69}, "sites": [["Zn", "1a", 0, 0, 0], ["Al", "1a", 0.5086, 0.491, 0.0001], ["Al", "1a", 0.7641, 0.2562, 0.5094], ["Se", "1a", 0.3849, 0.8654, 0.2738], ["S", "1a", 0.1333, 0.1308, 0.7469], ["S", "1a", 0.6261, 0.6108, 0.747], ["S", "1a", 0.875, 0.3784, 0.2555]], "relaxed_in": "r²SCAN", "before_relaxation": {"source": "a calculated one from the Open Quantum Materials Database", "space_group": "P1", "cell": {"a": 5.394, "b": 5.417, "c": 6.454, "alpha": 113.79, "beta": 113.91, "gamma": 90.86}, "sites": [["Zn", "1a", 0, 0, 0], ["Al", "1a", 0.5093, 0.4906, 0.0002], ["Al", "1a", 0.7658, 0.2571, 0.5106], ["Se", "1a", 0.3849, 0.8643, 0.2754], ["S", "1a", 0.135, 0.1284, 0.7446], ["S", "1a", 0.6229, 0.6109, 0.7446], ["S", "1a", 0.8778, 0.3819, 0.2571]]}}, "values": {"formation_energy_eV_per_atom": -1.143, "energy_above_hull_meV_per_atom": 8, "cohesive_energy_eV_per_atom": 4.01, "band_gap_eV": 3.34, "gap_is_direct": false, "least_direct_gap_eV": 3.44, "density_g_per_cm3": 3.22, "volume_Å3_per_atom": 21.7, "magnetic_order": "none", "dimensions_of_bonding": 3, "is_polar": true, "nearest_neighbours_Å": {"Al–S": 2.26, "Zn–S": 2.35, "Al–Se": 2.38}, "neighbours": {"Zn": "3 S (2 at 2.35 and 1 at 2.36 Å) and 1 Se at 2.45 Å [ZnS₃Se tetrahedron]", "Al1 and Al2": "3 S at 2.26 to 2.27 Å and 1 Se at 2.38 to 2.39 Å [AlS₃Se tetrahedron, angles 106 to 113°]", "Se": "2 Al at 2.38 and 2.39 Å and 1 Zn at 2.45 Å", "S1, S2 and S3": "2 Al at 2.26 to 2.27 Å and 1 Zn at 2.35 to 2.36 Å"}, "shortest_distances_of_other_pairs_Å": {"Al–Al": 3.71, "Zn–Al": 3.71}, "lowest_mixture_of_other_formulas": [{"formula": "ZnAl2S4", "space_group": "Fd-3m", "share_of_atoms": 0.75, "formation_energy_eV_per_atom": -1.204, "structure_is_from": "the Materials Project"}, {"formula": "ZnAl2Se4", "space_group": "I-4", "share_of_atoms": 0.25, "formation_energy_eV_per_atom": -0.991, "structure_is_from": "the Materials Project"}], "energy_above_that_mixture_meV_per_atom": 8}, "notes_on_the_results": {"notes": ["Through its 1 Se and 3 S, Zn shares corners with 8 Al. Through its 1 Se and 3 S, each Al shares corners with 4 Zn and 4 Al (Al–S/Se–Al 108 to 111°).", "No moments survive from a start with parallel spins.", "The band gap is indirect, from the zone-boundary point k = (0.5, −0.5, 0) to Γ. The least direct gap lies at Γ. Here k is in the reciprocal axes of the conventional cell."]}, "run_times": {"relaxation_and_ground_state": ["The learned potential PET-MAD, first guess at the structure, which DFT may not use (7 atoms): 13 s on 4 vCPUs (AMD EPYC).", "r²SCAN single point, 2 runs (7 atoms): 17 s (72 k-points, spin-polarised) and 24 s (294 k-points) on 4 vCPUs (AMD EPYC).", "r²SCAN relaxation (7 atoms, 72 k-points, 4 steps): 14 s on 4 vCPUs (AMD EPYC).", "r²SCAN single point with band energies (7 atoms, 72 k-points, bands at 246 k-points): 11 s on 16 vCPUs (AMD EPYC).", "r²SCAN single point with band energies (7 atoms, 72 k-points, bands at 29 k-points): 13 s on 4 vCPUs (AMD EPYC).", "Together these used 8.3 vCPU-minutes."]}}